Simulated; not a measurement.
{"formula": "NiRhAu2", "space_group": "P4mm", "property": "magnetic ground state among collinear orders", "method": {"name": "r²SCAN", "program": "dft", "known_error": "On metals of V to Ni other than oxides and halides in our tests, it told rightly whether a magnet has a net moment or is an antiferromagnet in 82 of 96, made strong magnets' net moments 14% too large on average, and gave moments to 13 of 22 that have no magnetic order. Its competing phases and elements may have used any of our builds. Put on one zero, their energies agreed within 0.13 meV per atom in nine of ten, but about one magnetic run in fifty ended in another state."}, "notes": ["The moments are spins alone, and a site's is that within a sphere whose radius is about 0.4 of its atom's shortest bond.", "The values with spin–orbit coupling rest on a further run, with no atom moved and the spins started along c. All the others leave it out.", "Moments that are too large can reverse the polarisation's sign, as they do in iron.", "In our tests r²SCAN made most magnetic metals' net moments too large, a few by over half. A weak moment can be several times too large, and even a large one may not be real.", "The magnetic orders were compared without spin–orbit coupling, which is strong on Rh, and can change which is lowest."], "caution": "Some of these results are doubtful; see the notes after them.", "structure": {"cell": {"a": 2.798, "c": 7.651}, "sites": [["Ni", "1a", 0, 0, 0], ["Rh", "1b", 0.5, 0.5, 0.2016], ["Au", "1a", 0, 0, 0.4711], ["Au", "1b", 0.5, 0.5, 0.7616]], "relaxed_in": "r²SCAN", "starting_structure": "a calculated one from the Alexandria database"}, "values": {"magnetic_order": "ferromagnetic", "kind_of_order_is_decided_in_this_method": false, "net_moment_μB_per_formula_unit": 1.83, "magnetisation_T": 0.36, "site_moments_μB": {"Ni": 0.95, "Rh": 0.92}, "spin_polarisation_at_fermi_level_percent": -42, "with_spin_orbit": {"sizes_of_spin_moments_μB": {"Ni": 0.94, "Rh": 0.9}, "net_spin_moment_μB_per_formula_unit": 1.8}, "without_it_on_the_same_k_points": {"sizes_of_spin_moments_μB": {"Ni": 0.95, "Rh": 0.92}, "net_spin_moment_μB_per_formula_unit": 1.83}, "list_of_orders": [{"order": "parallel spins", "energy_meV_per_magnetic_atom": 0}, {"order": "spins opposed in none of the Ni–Rh pairs at 2.51 Å, none of the Ni–Ni pairs at 2.80 Å and all of the Ni–Rh pairs at 6.43 Å", "energy_meV_per_magnetic_atom": 1.1}, {"order": "spins opposed in half of the Ni–Ni pairs at 2.80 Å (no moment on Rh)", "energy_meV_per_magnetic_atom": 79}]}, "ground_state": {"method": "r²SCAN", "program": "dft", "energy_above_hull_meV_per_atom": 66}, "notes_on_the_results": {"notes": ["By their coarse meshes of k-points, the list's energies can be several meV off.", "The polarisation is averaged over about 0.1 eV, and is negative since it favours the minority spin.", "The magnetic order is undecided, since the lowest states are too close to rank with confidence. One of them has opposed spins and no net moment, and the values are for another.", "This is the lowest state found from 11 collinear starts. The list's distances and energies, per Ni or Rh atom, are from rougher runs with fewer k-points, on the structure relaxed from parallel spins. With the two compared states relaxed and with the full k-points, the best other state lies 0.9 meV per Ni or Rh atom higher. The list leaves out further states, from +81 up."]}}